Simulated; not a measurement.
{"formula": "Pd5Zn", "space_group": "C2/m", "property": "orbital make-up of the electronic states", "method": {"name": "r²SCAN, with Löwdin's projections of the states", "program": "our DFT code", "known_error": "In our tests on 61 crystals, our DFT code and VASP agreed within 0.05 eV on a centre and 1 point on a share nine times in ten, but another choice of orbitals often changes a share by 10 to 60% of itself, and typically moves a centre by 0.1 eV, or by 0.3 for an early metal's d and 0.7 for a metal's p."}, "notes": ["Our DFT code projects the states on free atoms' orbitals, made orthogonal by Löwdin's method, and our own script averages over energy, so counts and shares are approximate.", "A shell's centre is the mean energy of the middle 80% of its filled states, over all its element's atoms, and its marks are the means around their 10% and 90% points. Its count includes its share of the bonds, so a formally empty shell has one too.", "In our tests against measurement (in arXiv:1505.05245 and arXiv:2007.11150), r²SCAN put the d states of Zn and Cd 1.6 to 3.2 eV too high.", "Energies are from the Fermi level, and states are counted down to −12 eV, or −17 for Zn 3d. A shell may have gaps between its marks, so its centre is a mean and needn't be a level. Weight in a distant band can pull a mark far out, and the centre too.", "Densities of states are of both spins, and are converged to about 5%, except beside narrow peaks and in dips. Those at the Fermi level are averaged over about 0.1 eV, so beside a steep edge they take in its tail.", "The rest of the states lies in shells that aren't named, such as most elements' outer s, or in no orbital, as between the atoms. Most metals' empty p shells aren't projected on, so their neighbours' counts and shares take in part of that weight."], "values": {"filled_shells": {"Pd 4d": {"electrons_per_atom": 9.4, "centre_eV": -2.51, "lower_mark_eV": -4.5, "upper_mark_eV": -0.6}, "Zn 3d": {"electrons_per_atom": 10.0, "centre_eV": -6.97, "lower_mark_eV": -7.2, "upper_mark_eV": -6.3}}, "states_at_the_fermi_level_per_eV_per_atom": 1.2, "mean_states_per_eV_per_atom_in_ranges_from_the_fermi_level": {"−1.5 to 0 eV": 1.6, "−0.3 to 0 eV": 1.43, "0 to 0.3 eV": 0.66, "0 to 1.5 eV": 0.36}, "shares_at_the_fermi_level_percent": {"Pd 4d": 93, "the rest": 7}, "states_at_the_fermi_level_per_eV_per_atom_of_its_element": {"Pd 4d": 1.34, "Zn 3d": 0.008}}, "structure": {"cell": {"a": 11.78, "b": 2.787, "c": 5.508, "beta": 103.73}, "sites": [["Pd", "2a", 0, 0, 0], ["Pd", "4i", 0.3367, 0, 0.6645], ["Pd", "4i", 0.3372, 0, 0.1741], ["Zn", "2c", 0, 0, 0.5]], "relaxed_in": "r²SCAN", "starting_structure": "a calculated one from the Open Quantum Materials Database"}, "ground_state": {"method": "r²SCAN", "program": "our DFT code", "energy_above_hull_meV_per_atom": 17, "magnetic_order": "none"}, "notes_on_the_results": {"notes": ["Within 1.5 eV of the Fermi level the density of states, per eV and atom and averaged over about 0.1 eV, is highest (2.00) at −0.90 eV. Within 1.5 eV of the Fermi level it is lowest (0.25) at the upper end of that range.", "The remaining notes are on the crystal's structure and ground state.", "Another structure of this formula, one from OQMD in space group Cmmm, lies 14 meV per atom below the crystal."]}, "run_times": {"this_property": ["Our DFT code, r²SCAN single point with density of states (6 atoms, 1,183 k-points, 6,912-point k-mesh for the density of states): 28 s on 16 vCPUs (AMD EPYC)."]}}